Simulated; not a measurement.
{"formula": "CuGeAsS", "space_group": "R3m", "property": "point defect", "of": {"defect": "interstitial H"}, "method": {"name": "r²SCAN supercell at one k-point, searched from several starting structures in PBEsol, corrected for its size, and set against HSE06's band edges", "program": "VASP 6.6.1, with our DFT code for the band edges and the permittivity, and pydefect 0.10.1 for the correction", "known_error": "Hydrogen's levels were 0.07 eV from measured ones on average in eight semiconductors; formation energies were 0.5 eV off for Schottky and Frenkel pairs, nearly all in halides, and a like calculation of neutral oxygen vacancies was 0.8 eV off; those tests had no host whose gap r²SCAN closes."}, "notes": ["Charges from +1 to −1 were calculated, in a supercell of 48 atoms whose images lie 10.2 Å apart. There, at one mean-value k-point, away from Γ, VASP relaxed twelve defect structures with PBEsol, and then, with r²SCAN, the best at each charge that the defect held. A relaxation stops, often at its first step in the second functional, once it is predicted to gain under 4 meV more in the first or 8 meV in the second, and that gain is counted. One that runs out of steps may have up to 50 meV left. The size correction (after Kumagai and Oba) uses a static permittivity of 11.7 to 11.8 by axis, from our DFT code's perturbation theory with r²SCAN. That functional gives this crystal next to no gap, so the permittivity is a rough one, from a coarse k-mesh that avoids the points of high symmetry, and with the response to a field in HSE06.", "H₂ is taken as no richer than at 1000 K and 1 bar, and all else is at 0 K. Steam and hydrogen's other gaseous compounds are counted only as solids at 0 K, so in a crystal that hydrogen reduces easily the true formation energy is higher.", "The remaining notes are on the crystal's structure and ground state.", "r²SCAN puts Cu's and Ag's filled d levels too high, so such a compound's gap is typically 0.6 to 1.1 eV too narrow, and can close."], "caution": "Some of these results are doubtful; see the notes after them.", "values": {"host_band_gap_eV": 0.39, "stable_charges": [1, 0], "transition_levels": [{"charges": "+1/0", "above_valence_band_eV": 0.37, "below_conduction_band_eV": 0.02, "kind": "shallow donor"}], "formation_energy_with_fermi_level_at_valence_band_top_eV": {"+1": 1.34, "0": 1.71, "-1": 2.55}, "formation_energy_with_fermi_level_in_mid_gap_eV": 1.54, "growth_for_these_energies": {"favours_the_defect": "most", "chemical_potentials_from_elements_at_0_K_eV": {"H": -0.71}, "in_equilibrium_with": ["H₂ gas at 1000 K and 1 bar"]}}, "structure": {"cell": {"a": 3.843, "c": 18.811}, "sites": [["Cu", "3a", 0, 0, 0], ["Ge", "3a", 0, 0, 0.4823], ["As", "3a", 0, 0, 0.8728], ["S", "3a", 0, 0, 0.3642]], "relaxed_in": "r²SCAN", "starting_structure": "a calculated one from the Alexandria database"}, "ground_state": {"method": "r²SCAN", "program": "our DFT code", "energy_above_hull_meV_per_atom": 0, "magnetic_order": "none"}, "notes_on_the_results": {"notes": ["Aligned by the mean electrostatic potential, HSE06's valence-band top lies 0.51 eV below r²SCAN's, and its conduction-band bottom 0.10 eV below r²SCAN's, whose bands overlap by 0.02 eV with the supercell's settings. Since its bands meet or nearly do, r²SCAN's edges needn't be the same states as HSE06's, so whatever rests on them is rough. Unless it is said below, a deep level stays put while those edges move, so its depth changes by that edge's shift.", "The level (+1/0) is shallow: no deeper state of its electron was found by a search that began in PBEsol, and a hydrogen-like model with a calculated band mass of 0.2 free-electron masses binds it by roughly 0.02 eV. No negative state was found to be stable in the gap (though the crossing (+1/−1) lies only 0.21 eV inside the conduction band).", "At a charge of +1, it has 1 S at 1.41 Å, and one Cu atom has moved 0.7 Å away from it.", "At a charge of −1 it or the atoms near it can rearrange, but the best such structure that was found misses being stable by 0.45 eV where it comes nearest: it has 1 Ge at 1.62 Å.", "Only its likeliest places were calculated, so a lower one may have been missed. With so narrow a gap in r²SCAN the bands are far from parabolic, so the band mass is rough, and so is a shallow level's depth. Only the nearest neighbours are listed, so longer bonds may be left out."]}, "run_times": {"this_property": ["Our DFT code, r²SCAN single point, 2 runs (4 atoms): 3 s (108 k-points) and 12 s (2,916 k-points) on 4 vCPUs (AMD EPYC).", "Our DFT code, HSE06 single point with band energies, 3 runs (4 atoms, 196 k-points): from 29 s to 47 s (both of those: bands at 3 k-points) on 16 vCPUs (AMD EPYC), summing to 1.9 min.", "Our DFT code, HSE06 single point (4 atoms, 196 k-points): 29 s on 16 vCPUs (AMD EPYC).", "Our DFT code, r²SCAN single point with band energies (4 atoms, 256 k-points, bands at 4 k-points): 7 s on 4 vCPUs (AMD EPYC).", "Our DFT code, r²SCAN DFPT permittivity and Born charges with their ground state, stopped by an error (4 atoms, 108 k-points): 5 s on 16 vCPUs (AMD EPYC).", "Our DFT code, HSE06 DFPT permittivity and Born charges with their ground state (4 atoms, 108 k-points): 8.4 min on 16 vCPUs (AMD EPYC).", "Our DFT code, r²SCAN DFPT Γ-point phonons with their ground state (4 atoms, 108 k-points): 3.8 min on 4 vCPUs (AMD EPYC).", "pydefect, finite-size charge corrections, 12 runs: 1 to 2 s each on 4 vCPUs (AMD EPYC), summing to 17 s.", "Its runs, timed or not, include those on the perfect crystal, and any on an element, but not those behind its hull of competing phases."]}}